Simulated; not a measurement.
{"formula": "Na3Ba2UO6", "space_group": "C2/m", "property": "band gap", "method": {"name": "HSE06, without phonons or spin–orbit coupling", "program": "dft", "known_error": "We have no test on such magnets, and in our tests on four magnetic dioxides of actinides HSE06 missed the measured gap by 0.3 eV on average."}, "notes": ["Spin–orbit coupling, which is left out, splits a partly filled f shell, and may change this gap markedly.", "The remaining notes are on the crystal's structure and ground state.", "The ground state's moments on uranium are the spins alone, without the orbital moments that spin–orbit coupling brings. The real moments on uranium, and their order, may be quite different, or they may vanish.", "r²SCAN+U can choose the wrong magnetic order, or give one to a crystal that really has none."], "caution": "The crystal's structure or ground state is in some doubt; see the notes after the results.", "structure": {"cell": {"a": 6.38, "b": 11.572, "c": 5.912, "beta": 109.72}, "sites": [["Na", "2a", 0, 0, 0], ["Na", "4g", 0, 0.3685, 0], ["Ba", "4h", 0, 0.1703, 0.5], ["U", "2d", 0, 0.5, 0.5], ["O", "4i", 0.2775, 0, 0.7111], ["O", "8j", 0.2046, 0.3656, 0.7251]], "relaxed_in": "r²SCAN+U (U = 1 eV on uranium)", "starting_structure": "a calculated one from the Alexandria database"}, "values": {"band_gap_eV": 3.47, "gap_type": "direct", "valence_top_at": "Γ", "conduction_bottom_at": "Γ", "least_direct_gap_eV": 3.47, "band_gap_with_spin_orbit_eV": null, "sizes_of_the_largest_moments_within_atomic_spheres_μB": {"U": 0.88}}, "ground_state": {"method": "r²SCAN+U", "program": "dft", "energy_above_hull_meV_per_atom": 42, "band_gap_eV": 2.43, "band_gap_with_spin_orbit_eV": 2.27, "magnetic_order": "ferromagnetic", "kind_of_order_is_decided_in_this_method": false}, "notes_on_the_results": {"notes": ["Both edges belong to the majority spin.", "HSE06 with spin–orbit coupling isn't set up here for magnets. The change that the coupling makes in r²SCAN+U would leave a gap of 3.31 eV, but what it does to this partly filled shell there needn't hold in HSE06.", "The remaining notes are on the crystal's structure and ground state.", "The magnetic order is undecided, since the lowest states are too close to rank with confidence.", "The gap depends on the order: in r²SCAN+U and on the same k-points, another state, with opposed spins and no net moment, has a gap that is 0.10 eV wider."]}, "run_times": {"this_property": ["HSE06 single point with band energies, 2 runs (12 atoms, 36 k-points, bands at 4 k-points, spin-polarised): 79 s to 2.6 min each on 16 vCPUs.", "PBEsol+U single point, 2 runs (12 atoms, 18 k-points, spin-polarised): 6 to 7 s each on 4 vCPUs (AMD EPYC).", "PBEsol+U search for the lowest filling of the orbitals (12 atoms, 18 k-points, spin-polarised, light settings): 36 s on 4 vCPUs (Intel Xeon).", "Together these used 65 vCPU-minutes."]}}